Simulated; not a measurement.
{"formula": "Bi2NiF8", "space_group": "C2/m", "property": "lattice thermal conductivity", "of": {"temperature_K": 300}, "method": {"name": "harmonic phonons by finite displacements in r²SCAN+U+rVV10", "program": "Our DFT code for the forces and phonopy 4.13 for the interpolation, with our own scripts for the force constants and sums", "known_error": "In our tests of r²SCAN, 11 of 136 crystals with a measured structure had an imaginary mode, and in 7 crystals whose lowest mode was at 20i to 73i cm⁻¹, VASP's lay within 9 cm⁻¹ of it."}, "notes": ["Its magnetic state has less symmetry than its space group, as has any distortion that comes with it, which can split modes, and where it makes two kinds of one named point, the softer is listed.", "Wavevectors q are in the reciprocal axes of the conventional cell.", "The vibrations are calculated without spin–orbit coupling, which can shift them with such heavy atoms.", "The remaining notes are on the crystal's structure and ground state.", "In our tests on five chlorides and bromides, the gap in r²SCAN with a U was up to 1.5 eV too narrow. We have tested no fluoride, whose gap may be several eV too narrow.", "With spin–orbit coupling a gap in r²SCAN+U+rVV10 is usually too narrow, so it needn't be nearer the real one than the gap without.", "r²SCAN+U+rVV10 can choose the wrong magnetic order, or give one to a crystal that really has none."], "caution": "Some of these results are doubtful; see the notes after them.", "structure": {"cell": {"a": 13.576, "b": 3.599, "c": 5.748, "beta": 80.25}, "sites": [["Bi", "4i", 0.3343, 0, 0.6919], ["Ni", "2a", 0, 0, 0], ["F", "4i", 0.0954, 0, 0.4974], ["F", "4i", 0.145, 0, 0.0153], ["F", "4i", 0.2865, 0, 0.3305], ["F", "4i", 0.4925, 0, 0.7924]], "relaxed_in": "r²SCAN+U+rVV10 (U = 2.4 eV on Ni)", "starting_structure": "a calculated one from the Alexandria database"}, "values": {"conductivity_W_per_m_K": null}, "ground_state": {"method": "r²SCAN+U+rVV10", "program": "our DFT code", "energy_above_hull_meV_per_atom": 113, "magnetic_order": "antiferromagnetic"}, "notes_on_the_results": {"notes": ["No conductivity was calculated, since the Boltzmann equation needs every phonon to be real.", "There are imaginary modes at 2 of the 8 wavevectors that were calculated. The lowest calculated mode is 14i cm⁻¹ at q = (1/2, 1/2, 1/2). It has 72% of its kinetic energy on Bi and 28% on F. F moves furthest. So the crystal would probably distort at 0 K, unless zero-point motion prevents it. Heat can make such a structure stable, which harmonic phonons can't show."]}, "run_times": {"this_property": ["Our DFT code, r²SCAN+U+rVV10 single point, 163 runs (spin-polarised): from 11 s (22 atoms, 48 k-points) to 96 s (44 atoms, 24 k-points) on 16 vCPUs, summing to 1.8 h.", "Our DFT code, PBEsol+U single point (22 atoms, 36 k-points, spin-polarised): 24 s on 4 vCPUs (Intel Xeon).", "Our DFT code, PBEsol+U relaxation, 3 runs (22 atoms, spin-polarised): from 5 s (32 k-points, 2 steps) to 53 s (120 k-points, 2 steps) on 16 vCPUs, summing to 93 s.", "Our DFT code, PBEsol+U single point with band energies, 3 runs (22 atoms, 120 k-points, spin-polarised): from 14 s (bands at 30 k-points) to 53 s (bands at 124 k-points) on 16 vCPUs, summing to 82 s.", "Our DFT code, PBEsol+U DFPT permittivity and Born charges with their ground state (22 atoms, 32 k-points, further k-points of its own for the field's response, spin-polarised): 44 s on 16 vCPUs (AMD EPYC).", "phonopy, phonon spectrum and thermal properties from given force constants (11 atoms): 5 s on 4 vCPUs (AMD EPYC).", "phonopy, phonon density of states from given force constants (11 atoms): 7 s on 4 vCPUs (Intel Xeon).", "Together these used 29 vCPU-hours."]}}